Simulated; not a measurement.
{"material": "MgIr3Si7", "space_group": "R-3c (167)", "method": "Plane-wave PAW DFT in our DFT code, on a perfect, fully ordered crystal, which may really be disordered, or stable only at another pressure or temperature. The main method, r²SCAN, relaxed it at 0 K within its space group, and searched its primitive cell for a lower electronic or magnetic state. Its Fermi surface is in r²SCAN, PBEsol, LAK (the meta-GGA of Lebeda, Aschebrock and Kümmel), HSE06 and r²SCAN with spin–orbit coupling, all from that structure and any moments, with no further search. Spin–orbit coupling is left out unless it's named. The interpolated bands were cut into sheets at a row of energies, for a thermal mean at 295 K, and Chambers's formula was summed over the electrons' semiclassical orbits on them, without magnetic breakdown. Except in any section on phonons, the scattering isn't calculated. Every state is assumed to have either the same mean free path λ or the same relaxation time, whose size then cancels from the weak-field Hall coefficient.", "definitions": "The Hall tensor R is that of E = (R B) × J, and is negative for electrons. Its mean is a third of its trace. The Hall density is 1/|eR|, from that mean, and counts the carriers only for a single round pocket. ρλ is the resistivity times an equal path, and its mean is that of the mean conductivity. The Hall mobility is the size of the mean R over the mean resistivity, so in an anisotropic metal it mixes directions. It's left out where the anisotropy is extreme, or puts it above the mobility for every choice of axes. The ballistic conductance is per area of the named plane. x lies along a, y in the plane of a and b, and z at right angles to both.", "tests": "Our tests, as shares of a Hall tensor's largest component (or of 0.5e-10 m³/C, if that is more), for assumed scattering: in the main method, finer meshes and sheets moved about 4,000 metals' tensors at 0 K by a median 0.3%, about one in 100 by over 10%, and the worst by 56%. Our own sum over the triangles stands in for the orbits where the usual sheets failed, where ρλ differs over tenfold between directions, or where the tensors at 0 and 295 K lie very far apart. In PBEsol, VASP with BoltzTraP2 repeated 131 cells of up to 8 atoms within a median 2.5% for equal paths and 5% for equal times, though a tenth were over about 20% off, and the worst 73%. The finer settings moved the mean transverse magnetoresistance at 100 T nm by a median 0.3% of itself and up to 20%, where it's over 0.001%. HSE06's k-mesh is twice as coarse as the others', and neither it nor the phonons' meshes were tested.", "lab_check": "Our Hall coefficients missed their lab check, which was fixed beforehand for equal paths. In 15 nonmagnetic compounds at room temperature, two of them silicides and none an aluminide, the main method's differed from the measured ones by a median 59%, with one sign wrong, and 5 of 14 elements' signs were wrong too. For equal times the compounds' differed by 57%, with no sign wrong. With the phonons' own scattering they differed by 39%, with no sign wrong, in the 14 that gave a value. Most of the measurements are of films or were read off figures, and three doubtful ones were left out. Other studies of three of our worst misses, which we looked for only afterwards, differ from those used by up to tenfold and lie nearer to ours, so these figures may overstate our errors up to twofold.", "series": ["Crystals in R-3c with 6 Ir, 2+12 Si and 2 X in the primitive cell: Hall coefficients"], "doubts": ["Some of these results are doubtful; see the notes after them."], "with_the_phonons'_scattering": "Its phonons weren't calculated, so its stability is unchecked too.", "Hall_coefficient_at_295_K_for_assumed_scattering_1e-10_m3_C": {"r²SCAN": {"equal_mean_free_paths": {"field along a": 6.52, "field along c": 9.33, "mean": 7.46}, "equal_relaxation_times": {"field along a": 7.84, "field along c": 9.86, "mean": 8.51}}, "PBEsol": {"equal_mean_free_paths": {"field along a": 6.58, "field along c": 9.21, "mean": 7.46}, "equal_relaxation_times": {"field along a": 8.45, "field along c": 9.82, "mean": 8.91}}, "LAK": {"equal_mean_free_paths": {"field along a": 6.76, "field along c": 9.13, "mean": 7.55}, "equal_relaxation_times": {"field along a": 8.28, "field along c": 9.74, "mean": 8.76}}, "HSE06": {"equal_mean_free_paths": {"field along a": 6.36, "field along c": 9.45, "mean": 7.39}, "equal_relaxation_times": {"field along a": 7.67, "field along c": 9.75, "mean": 8.36}}, "r²SCAN with spin–orbit coupling": {"equal_mean_free_paths": {"field along a": 6.18, "field along c": 9.49, "mean": 7.28}, "equal_relaxation_times": {"field along a": 7.22, "field along c": 9.86, "mean": 8.1}}}, "its_mean_for_equal_paths": {"sign": "All 5 methods with a value have it positive, though they share that assumption.", "range_across_methods_1e-10_m3_C": 0.27, "as_percent_of_their_mean_size": 3.6}, "from_that_mean": {"r²SCAN": {"sign": "as of holes", "Hall_density_1e22_per_cm3": 0.837, "Hall_density_per_atom": 0.124, "Hall_mobility_for_each_nm_of_path_cm2_V_s": 2.76}, "PBEsol": {"sign": "as of holes", "Hall_density_1e22_per_cm3": 0.837, "Hall_density_per_atom": 0.124, "Hall_mobility_for_each_nm_of_path_cm2_V_s": 2.79}, "LAK": {"sign": "as of holes", "Hall_density_1e22_per_cm3": 0.827, "Hall_density_per_atom": 0.122, "Hall_mobility_for_each_nm_of_path_cm2_V_s": 2.82}, "HSE06": {"sign": "as of holes", "Hall_density_1e22_per_cm3": 0.845, "Hall_density_per_atom": 0.125, "Hall_mobility_for_each_nm_of_path_cm2_V_s": 2.73}, "r²SCAN with spin–orbit coupling": {"sign": "as of holes", "Hall_density_1e22_per_cm3": 0.857, "Hall_density_per_atom": 0.127, "Hall_mobility_for_each_nm_of_path_cm2_V_s": 2.57}}, "by_band_in_r²SCAN_for_equal_paths": {"about": "The bands near the Fermi level, upwards in energy, but for those with next to no part. Two that a screw axis sticks together on a face of the zone count as one.", "bands": [{"percent_of_the_conductivity": 0.1, "part_of_the_mean_Hall_coefficient_1e-10_m3_C": 0.216}, {"percent_of_the_conductivity": 15.4, "part_of_the_mean_Hall_coefficient_1e-10_m3_C": 3.23}, {"percent_of_the_conductivity": 38.6, "part_of_the_mean_Hall_coefficient_1e-10_m3_C": 3.31}, {"percent_of_the_conductivity": 45.9, "part_of_the_mean_Hall_coefficient_1e-10_m3_C": 0.691}]}, "magnetoresistance": {"about": "The rise of the resistivity in a field, in % and to no finer than 0.001, for equal paths. It depends only on the field times the path. A mean is over fields and currents along x, y and z. These values have no lab check.", "transverse_mean": {"r²SCAN": {"100 T nm": 1.7, "1000 T nm": 29.0}, "PBEsol": {"100 T nm": 1.7, "1000 T nm": 28.0}, "LAK": {"100 T nm": 1.7, "1000 T nm": 29.0}, "HSE06": {"100 T nm": 1.7, "1000 T nm": 29.0}, "r²SCAN with spin–orbit coupling": {"100 T nm": 1.4, "1000 T nm": 28.0}}, "longitudinal_mean": {"r²SCAN": {"100 T nm": 0.86, "1000 T nm": 13.0}, "PBEsol": {"100 T nm": 0.89, "1000 T nm": 13.0}, "LAK": {"100 T nm": 0.84, "1000 T nm": 13.0}, "HSE06": {"100 T nm": 0.85, "1000 T nm": 13.0}, "r²SCAN with spin–orbit coupling": {"100 T nm": 0.64, "1000 T nm": 12.0}}, "in_r²SCAN_at_100_T_nm": {"field along x": {"current along x": 0.89, "current along y": 1.5, "current along z": 2.1}, "field along y": {"current along x": 1.5, "current along y": 0.87, "current along z": 2.1}, "field along z": {"current along x": 1.6, "current along y": 1.6, "current along z": 0.81}}}, "Fermi_surface": {"r²SCAN": {"rho_lambda_1e-16_ohm_m2": {"along a": 26.5, "along c": 28.0, "mean": 27.0}, "mean_speed_1e5_m_s": 4.33, "ballistic_conductance_1e15_S_m2": {"(0001)": 0.27, "(10-10)": 0.282, "(11-20)": 0.281, "(10-11)": 0.286}}, "PBEsol": {"rho_lambda_1e-16_ohm_m2": {"along a": 26.8, "along c": 26.6, "mean": 26.8}, "mean_speed_1e5_m_s": 4.19, "ballistic_conductance_1e15_S_m2": {"(0001)": 0.282, "(10-10)": 0.281, "(11-20)": 0.28, "(10-11)": 0.286}}, "LAK": {"rho_lambda_1e-16_ohm_m2": {"along a": 26.5, "along c": 27.4, "mean": 26.8}, "mean_speed_1e5_m_s": 4.31, "ballistic_conductance_1e15_S_m2": {"(0001)": 0.275, "(10-10)": 0.283, "(11-20)": 0.283, "(10-11)": 0.288}}, "HSE06": {"rho_lambda_1e-16_ohm_m2": {"along a": 26.4, "along c": 28.7, "mean": 27.1}, "mean_speed_1e5_m_s": 4.75, "ballistic_conductance_1e15_S_m2": {"(0001)": 0.265, "(10-10)": 0.282, "(11-20)": 0.282, "(10-11)": 0.286}}, "r²SCAN with spin–orbit coupling": {"rho_lambda_1e-16_ohm_m2": {"along a": 27.5, "along c": 30.1, "mean": 28.3}, "mean_speed_1e5_m_s": 4.0, "ballistic_conductance_1e15_S_m2": {"(0001)": 0.256, "(10-10)": 0.271, "(11-20)": 0.271, "(10-11)": 0.274}}}, "at_0_K": {"Hall_coefficient_1e-10_m3_C": {"r²SCAN": {"equal_mean_free_paths": {"field along a": 6.16, "field along c": 13.7, "mean": 8.68}, "equal_relaxation_times": {"field along a": 7.93, "field along c": 11.0, "mean": 8.94}}}, "largest_change_of_a_component_with_finer_meshes_and_sheets_in_r²SCAN": {"equal_mean_free_paths": {"1e-10_m3_C": 0.42, "percent_of_the_largest_component": 3.1}, "equal_relaxation_times": {"1e-10_m3_C": 0.094, "percent_of_the_largest_component": 0.9}}}, "copper_calculated_likewise": {"Hall_coefficient_at_295_K_1e-10_m3_C": {"with_the_phonons'_scattering": {"r²SCAN": -0.399, "PBEsol": -0.389, "RPBE": -0.477}, "equal_mean_free_paths": {"r²SCAN": -0.357, "PBEsol": -0.358, "LAK": -0.35, "HSE06": -0.375}, "equal_relaxation_times": {"r²SCAN": -0.452, "PBEsol": -0.453, "LAK": -0.444, "HSE06": -0.472}}, "transverse_magnetoresistance_at_100_T_nm_percent": {"r²SCAN": 0.027, "PBEsol": 0.027, "LAK": 0.027, "HSE06": 0.028}}, "structure_in_r²SCAN": {"conventional_cell": {"lengths_A": [7.5333, 7.5333, 19.8717], "angles_deg": [90.0, 90.0, 120.0]}, "primitive_vectors_A": [[3.7667, 2.1747, 6.6239], [-3.7667, 2.1747, 6.6239], [0.0, -4.3494, 6.6239]], "fractional_sites": [["Mg", 0.0, 0.0, 0.0], ["Mg", 0.5, 0.5, 0.5], ["Ir", 0.5743, 0.9257, 0.25], ["Ir", 0.25, 0.5743, 0.9257], ["Ir", 0.9257, 0.25, 0.5743], ["Ir", 0.4257, 0.0743, 0.75], ["Ir", 0.75, 0.4257, 0.0743], ["Ir", 0.0743, 0.75, 0.4257], ["Si", 0.25, 0.25, 0.25], ["Si", 0.75, 0.75, 0.75], ["Si", 0.1495, 0.326, 0.9365], ["Si", 0.9365, 0.1495, 0.326], ["Si", 0.326, 0.9365, 0.1495], ["Si", 0.5635, 0.174, 0.3505], ["Si", 0.174, 0.3505, 0.5635], ["Si", 0.3505, 0.5635, 0.174], ["Si", 0.8505, 0.674, 0.0635], ["Si", 0.0635, 0.8505, 0.674], ["Si", 0.674, 0.0635, 0.8505], ["Si", 0.4365, 0.826, 0.6495], ["Si", 0.826, 0.6495, 0.4365], ["Si", 0.6495, 0.4365, 0.826]]}, "notes_on_the_results": {"doubts": ["In HSE06 the program warned of a possible lower state, with a gap or unpaired spins, though true metals can get that warning too. None was searched for."]}, "run_times": ["r²SCAN relaxation of the crystal, with a search for lower electronic states, in our DFT code (22 atoms): 190 s on 32 vCPUs (AMD EPYC).", "r²SCAN Fermi sheets at 295 K, with their orbits in a magnetic field, in our DFT code (22 atoms): 524 s on 16 vCPUs (Intel Xeon).", "r²SCAN Fermi sheets at 0 K, with their orbits in a magnetic field, in our DFT code, 2 runs (22 atoms): 65 to 310 s each on 16 vCPUs (AMD EPYC, Intel Xeon).", "PBEsol Fermi sheets at 295 K, with their orbits in a magnetic field, in our DFT code (22 atoms): 244 s on 16 vCPUs (AMD EPYC).", "LAK Fermi sheets at 295 K, with their orbits in a magnetic field, in our DFT code (22 atoms): 439 s on 16 vCPUs (Intel Xeon).", "HSE06 Fermi sheets at 295 K, with their orbits in a magnetic field, in our DFT code (22 atoms): 303 s on 16 vCPUs (AMD EPYC).", "r²SCAN with spin–orbit coupling Fermi sheets at 295 K, with their orbits in a magnetic field, in our DFT code (22 atoms): 807 s on 16 vCPUs (Intel Xeon)."]}